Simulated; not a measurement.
{"formula": "BiScV2O8", "space_group": "P-3m1", "property": "relaxed structure and formation energy", "method": {"name": "r²SCAN", "program": "dft", "known_error": "On oxides and halides in our tests, it missed measured formation enthalpies by 0.07 eV per atom and volumes by 1% on average. Its competing phases and elements may have used any of our builds. Put on one zero, their energies agreed within 0.13 meV per atom in nine of ten, but about one magnetic run in fifty ended in another state."}, "notes": ["A learned potential took the relaxation's first steps, and DFT finished it. No distortion of lower symmetry was looked for, except any that an order of spins or orbitals brings, so the crystal may be unstable against one.", "The values with spin–orbit coupling rest on a further run, with no atom moved. All the others leave it out. In our tests on four compounds of Pb, formation energies lay 0.12 eV per atom below measured enthalpies on average without the coupling, and 0.03 below with it.", "The hull is built from a list of measured and predicted phases of these elements, in the same method. Most of those were relaxed by a learned potential and then loosely by DFT, which in a few left the potential's cell as it was.", "In our tests the cohesive energies of 22 transition metals missed by 0.4 eV per atom on average, and a compound carries its elements' errors in proportion.", "Without spin–orbit coupling, which lowers free atoms of Tl, Pb, Bi and Po, the cohesive energy is too high.", "A label such as O1 counts that element's sites, in the structure's order.", "The formation energy is relative to rhombohedral Bi, hcp Sc (ferromagnetic in r²SCAN, unlike the real metal; the moments lower that metal by about 40 meV per Sc atom), bcc V and O₂ molecules.", "Our list of phases has no other structure of this formula, so none was compared.", "With spin–orbit coupling a gap in r²SCAN is usually too narrow, so it needn't be nearer the real one than the gap without."], "values": {"formation_energy_eV_per_atom": -2.543, "energy_above_hull_meV_per_atom": 84, "cohesive_energy_eV_per_atom": 5.74, "band_gap_eV": 3.04, "gap_is_direct": false, "least_direct_gap_eV": 3.3, "density_g_per_cm3": 4.55, "volume_Å3_per_atom": 14.71, "magnetic_order": "none", "formation_energy_with_spin_orbit_eV_per_atom": -2.498, "band_gap_with_spin_orbit_eV": 2.53, "least_direct_gap_with_spin_orbit_eV": 2.79, "dimensions_of_bonding": 3, "is_polar": false, "nearest_neighbours_Å": {"V–O": 1.62, "Sc–O": 2.1, "Bi–O": 2.42}, "neighbours": {"Bi": "6 O at 2.42 Å", "Sc": "6 O at 2.10 Å [ScO₆ octahedron, angles 81 to 99°]", "V": "4 O (1 at 1.62 and 3 at 1.75 Å) [VO₄ tetrahedron]", "O1": "1 V at 1.62 Å", "O2": "1 V at 1.75 Å, 1 Sc at 2.10 Å (V–O–Sc 155°) and 1 Bi at 2.42 Å"}, "shortest_distances_of_other_pairs_Å": {"Bi–Sc": 3.22, "Bi–V": 3.51, "Sc–V": 3.76}, "lowest_mixture_of_other_formulas": [{"formula": "BiVO4", "space_group": "I4_1/a", "share_of_atoms": 0.5, "formation_energy_eV_per_atom": -2.116, "structure_is_from": "the Materials Project"}, {"formula": "ScVO4", "space_group": "I4_1/amd", "share_of_atoms": 0.5, "formation_energy_eV_per_atom": -3.138, "structure_is_from": "the Materials Project"}], "energy_above_that_mixture_meV_per_atom": 84}, "structure": {"cell": {"a": 5.624, "c": 6.443}, "sites": [["Bi", "1a", 0, 0, 0], ["Sc", "1b", 0, 0, 0.5], ["V", "2d", "1/3", "2/3", 0.2072], ["O", "2d", "1/3", "2/3", 0.9558], ["O", "6i", 0.1615, 0.8385, 0.2845]], "relaxed_in": "r²SCAN", "before_relaxation": {"source": "a calculated one from the Alexandria database", "space_group": "P-3m1", "cell": {"a": 5.724, "c": 6.466}, "sites": [["Bi", "1a", 0, 0, 0], ["Sc", "1b", 0, 0, 0.5], ["V", "2d", "1/3", "2/3", 0.2072], ["O", "2d", "1/3", "2/3", 0.952], ["O", "6i", 0.1607, 0.8393, 0.2842]]}}, "notes_on_the_results": {"notes": ["Through its 6 O, Bi shares faces with 2 Sc, and corners with 6 V. Through its 6 O, Sc shares faces with 2 Bi, and corners with 6 V. Through its 4 O, V shares corners with 3 Bi and 3 Sc.", "No moments survive from a start with parallel spins.", "The band gap is indirect, from H to A. The least direct gap lies at A.", "Without spin–orbit coupling, a wide gap in r²SCAN of an oxide of Bi is typically within about 10% of the measured edge of absorption."]}, "run_times": {"relaxation_and_ground_state": ["The learned potential PET-OMat, first guess at the structure, which DFT may not use (12 atoms): 9 s on 4 vCPUs (AMD EPYC).", "r²SCAN single point, 3 runs (12 atoms): from 6 s (36 k-points) to 11 s (288 k-points) on 4 vCPUs (AMD EPYC), summing to 25 s.", "r²SCAN relaxation (12 atoms, 4×4×4 k-mesh, 7 steps): 12 s on 4 vCPUs (AMD EPYC).", "r²SCAN single point with band energies, 3 runs (12 atoms, 4×4×4 k-mesh): from 9 s (bands at 21 k-points) to 18 s (bands at 79 k-points) on 4 vCPUs (AMD EPYC), summing to 39 s.", "r²SCAN+SOC single point with band energies (12 atoms, 36 k-points, bands at 10 k-points): 13 s on 4 vCPUs (AMD EPYC).", "r²SCAN+SOC single point with band energies (12 atoms, 36 k-points, with a search for the band edges over many further k-points): 8 s on 16 vCPUs (AMD EPYC).", "Together these used 8.7 vCPU-minutes."]}}